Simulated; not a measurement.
{"formula": "Cs2KSmCl6", "space_group": "Fm-3m", "property": "Seebeck coefficient against doping and temperature", "of": {"carriers": "holes"}, "method": {"name": "Boltzmann equation at a constant relaxation time, on HSE06's bands without spin–orbit coupling, as our own script fitted them to its levels and r²SCAN's", "program": "Our DFT code and BoltzTraP2 26.3.1", "known_error": "In our only tests with gaps over 1 eV in r²SCAN, on three oxides and TiCoSb, whose gaps reach 2.2 eV, it fell short of all 14 measured coefficients, typically by a third. Those tests were with spin–orbit coupling."}, "notes": ["BoltzTraP2 interpolated the bands from 38 k-points that symmetry leaves distinct, and misses further points near the edges by about 2 meV.", "Each mass is that of one parabolic band with as many holes and the same conductivity or Seebeck coefficient.", "While one sign of carrier conducts, the coefficient depends on how the relaxation time changes with energy, and not on its length. The second set of values has scattering in proportion to the density of states, which in doped crystals missed measurements by more, nearly always falling short, and sometimes had the wrong sign.", "Doping only moves the Fermi level in the static crystal's bands, which is crude at 10²¹ per cm³. Phonon drag and polarons are left out, and whether the crystal can be so doped or so heated isn't calculated.", "The remaining notes are on the crystal's structure and ground state.", "A real form can lie above another if it is made at high pressure or temperature. DFT can also misrank two forms, as r²SCAN puts rutile above anatase, and hcp Co above bcc.", "Sm is calculated as trivalent, with its 4f electrons held in the core, so their moment and levels are left out. Its PAW file is pslibrary's, regenerated with an added f projector that was set by agreement with VASP.", "Sm's empty 4f level may really lie below the conduction band, and narrow the gap.", "The gap in r²SCAN+rVV10 is usually too narrow, unless a real 4f level lies inside it."], "caution": "Some of these results are doubtful; see the notes after them.", "structure": {"cell": {"a": 11.189}, "sites": [["Cs", "8c", 0.25, 0.25, 0.25], ["K", "4a", 0, 0, 0], ["Sm", "4b", 0.5, 0.5, 0.5], ["Cl", "24e", 0.2613, 0, 0]], "relaxed_in": "r²SCAN+rVV10", "starting_structure": "a calculated one from the Materials Project"}, "values": {"net_doping_per_cm3": [1e+18, 1e+19, 1e+20, 1e+21], "seebeck_coefficient_microvolt_per_K": {"300 K": [756, 557, 359, 158], "600 K": [801, 602, 404, 204], "900 K": [834, 635, 437, 238]}, "seebeck_coefficient_with_scattering_by_density_of_states_microvolt_per_K": {"300 K": [743, 545, 347, 147], "600 K": [783, 585, 386, 185], "900 K": [812, 614, 415, 215]}, "conductivity_over_relaxation_time_1e18_per_ohm_m_s": {"300 K": [0.0094, 0.094, 0.94, 9.1], "600 K": [0.0073, 0.073, 0.72, 6.8], "900 K": [0.0055, 0.055, 0.55, 5.1]}, "fermi_level_below_the_valence_band_top_eV": {"300 K": [-0.17, -0.11, -0.05, 0.02], "600 K": [-0.39, -0.27, -0.15, -0.02], "900 K": [-0.63, -0.45, -0.27, -0.09]}, "conductivity_mass_in_electron_masses": {"300 K": [3.0, 3.0, 3.0, 3.1], "600 K": [3.9, 3.9, 3.9, 4.2], "900 K": [5.1, 5.1, 5.2, 5.5]}, "seebeck_mass_in_electron_masses": {"300 K": [7.6, 7.6, 7.5, 6.6], "600 K": [5.4, 5.4, 5.4, 5.0], "900 K": [4.6, 4.6, 4.6, 4.4]}, "highest_power_factor_over_relaxation_time_1e10_W_per_m_K2_s": {"300 K": 23, "600 K": 28, "900 K": 29}, "doping_at_that_power_factor_per_cm3": {"300 K": 8e+20, "600 K": 1e+21, "900 K": 1e+21}, "seebeck_coefficient_at_that_power_factor_microvolt_per_K": {"300 K": 182, "600 K": 204, "900 K": 238}, "gap_of_these_bands_eV": 6.55}, "ground_state": {"method": "r²SCAN+rVV10", "program": "our DFT code", "energy_above_hull_meV_per_atom": 24, "magnetic_order_without_4f_moments": "none"}, "notes_on_the_results": {"notes": ["The bands are r²SCAN's, corrected by a fit to HSE06's own levels at 29 k-points. Near the edges the fit misses a point that is left out of it by about 5 meV, on average.", "The bands have a gap of 6.55 eV, against a gap of 5.70 eV in r²SCAN. The 4f electrons of Sm are held in the core. That leaves out their moments, which would scatter the carriers, and their levels, which may lie in the gap and trap them.", "Within 0.3 eV of their top, the valence bands have maxima at Γ (one valley, shared by 3 bands) and at Γ (one valley, shared by 3 bands, 0.17 eV lower).", "These bands leave out spin–orbit coupling, which our DFT code can't give with the PAW files that we made to hold 4f in the core. It would change the coefficient wherever it splits or moves a band's edge, and may well split the holes', which several bands share. In VASP's r²SCAN, the bands have a gap of 5.64 eV with it, and a gap of 5.71 eV without.", "The highest power factor is sought among the dopings of 10¹⁷ to 10²¹ per cm³ that give the coefficient the carriers' own sign, and leave the Fermi level within 0.5 eV of the gap. At 600 and 900 K it is still rising at one of those limits.", "The remaining notes are on the crystal's structure and ground state.", "Another structure of this formula, one from Alexandria in space group P2_1/c, lies 15 meV per atom below the crystal."]}, "run_times": {"this_property": ["Our DFT code, r²SCAN single point, 2 runs (10 atoms): 8 s (3×3×3 k-mesh) and 11 s (5×5×5 k-mesh) on 4 vCPUs (Intel Xeon).", "Our DFT code, r²SCAN single point with band energies, 6 runs (10 atoms, 3×3×3 k-mesh): from 8 s (bands at 2 k-points) to 24 s (bands at 38 k-points) on 4 vCPUs (Intel Xeon), summing to 78 s.", "Gaussian-process model of a hybrid's correction to the bands, 3 runs: 1 s each on 4 vCPUs (Intel Xeon), summing to 3 s.", "Our DFT code, HSE06 single point with band energies (10 atoms, 16 k-points, bands at 26 k-points, light settings): 2.9 min on 16 vCPUs (Intel Xeon).", "BoltzTraP2, band interpolation and Boltzmann transport (10 atoms, 20 bands, 38 irreducible k-points): 5 s on 4 vCPUs (Intel Xeon).", "BoltzTraP2, band interpolation and search for valleys (10 atoms, 20 bands, 38 irreducible k-points): 2 s on 4 vCPUs (Intel Xeon).", "Together these used 53 vCPU-minutes."]}}